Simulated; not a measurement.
{"formula": "CuAlS2", "space_group": "P-4m2", "property": "large polarons", "method": {"name": "r²SCAN, by Fröhlich's model and Feynman's solution of it, from the band masses, the Born charges and the vibrations at Γ", "program": "dft", "known_error": "In our tests on six simple semiconductors and halides, the electrons' coupling lay within 20% of the value that follows from measurements in five (listed by Devreese, arXiv:cond-mat/0004497) and was half of it in CuCl (whose measured phonon we took from memory), and holes, edges of d or f bands and compounds of Pb, Bi or Po weren't tested."}, "notes": ["Masses are in electron masses, at the polar phonons' energy from each band edge, and α is the Fröhlich coupling. The model leaves out short-range forces, which can trap a carrier whatever its α.", "The remaining notes are on the crystal's structure and ground state.", "r²SCAN puts Cu's and Ag's filled d levels too high, so such a compound's gap is typically 0.6 to 1.1 eV too narrow, and can close."], "structure": {"cell": {"a": 3.709, "c": 5.326}, "sites": [["Cu", "1a", 0, 0, 0], ["Al", "1c", 0.5, 0.5, 0.5], ["S", "2g", 0, 0.5, 0.2529]], "relaxed_in": "r²SCAN", "starting_structure": "a calculated one from the Open Quantum Materials Database"}, "values": {"electron_frohlich_coupling": 0.371, "electron_polaron_binding_meV": 19, "electron_polaron_mass_m_e": 0.28, "hole_frohlich_coupling": 0.739, "hole_polaron_binding_meV": 38, "hole_polaron_mass_m_e": 1.2, "mean_longitudinal_polar_phonon_meV": 51}, "ground_state": {"method": "r²SCAN", "program": "dft", "energy_above_hull_meV_per_atom": 13, "magnetic_order": "none"}, "notes_on_the_results": {"notes": ["ε∞ is 5.94 and ε₀ is 8.01, and 1/ε∞ − 1/ε₀, as a mean over directions, is 0.0435. The longitudinal polar modes that screen most lie between 33 and 62 meV.", "Electrons, at Γ: the conductivity mass is 0.26, and α uses ⟨√m⟩² = 0.27. Summed over the polar modes, α is 0.37, and with a mean phonon of 51 meV the length √(ħ/2mω) is 16.8 Å. The polaron is bound by 18.9 meV, and its mass is 0.28.", "Holes, at Γ: the conductivity mass is 1.1, and α uses ⟨√m⟩² = 1.0, over 2 bands. Summed over the polar modes, α is 0.74, and with a mean phonon of 51 meV the length √(ħ/2mω) is 8.5 Å. The polaron is bound by 37.7 meV, and its mass is 1.2. By direction and band, the masses run from about 0.36 to 3.6 or more, so one mass stands for them only roughly.", "The remaining notes are on the crystal's structure and ground state.", "The crystal lies 13 meV per atom above another structure of this formula, a measured one (COD 9009930) in space group I-42d."]}, "run_times": {"this_property": ["r²SCAN DFPT Γ-point phonons, permittivity and Born charges with their ground state (4 atoms, 192 k-points, further k-points of its own for the field's response): 41 s on 4 vCPUs (AMD EPYC).", "r²SCAN single point with band energies, 2 runs (4 atoms, 108 k-points): 6 s (bands at 3 k-points) and 8 s (bands at 49 k-points) on 4 vCPUs (AMD EPYC).", "Together these used 3.7 vCPU-minutes."]}}